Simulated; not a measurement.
{"formula": "BaZnIn4", "space_group": "Cmcm", "property": "Bader charges", "method": {"name": "r²SCAN, with Bader's analysis of the density", "program": "our DFT code", "known_error": "In our tests on over 100 crystals, our DFT code's and VASP's mean charges of an element differed by 0.01 e in the median, and by about 0.3 e at most, in perchlorates, where our DFT code's match a calculation with all the electrons."}, "notes": ["Sites are numbered by element in the order of the structure's list, and are given only where an element's atoms differ by 0.05 e or more.", "A Bader charge is not an oxidation state: in a salt it's usually smaller, and in an alloy it also counts how the atoms share the space.", "Our own script averages the atoms' charges, and gives any maximum of the density on a bond between two like atoms of a non-metal or metalloid to those atoms.", "Electrons between the atoms, as in an electride, count as an atom's unless the density has a maximum there."], "values": {"mean_charges_e": {"Ba": 1.16, "Zn": -0.29, "In": -0.22}, "charges_of_unlike_sites_e": {"In1": -0.26, "In2": -0.19, "In3": -0.21}, "mean_basin_volumes_Å3": {"Ba": 27.7, "Zn": 19.7, "In": 28.7}}, "structure": {"cell": {"a": 4.743, "b": 18.068, "c": 7.567}, "sites": [["Ba", "4c", 0, 0.3814, 0.25], ["Zn", "4c", 0, 0.7275, 0.25], ["In", "4a", 0, 0, 0], ["In", "4c", 0, 0.5725, 0.25], ["In", "8f", 0, 0.1826, 0.0537]], "relaxed_in": "r²SCAN", "starting_structure": "a calculated one from the Alexandria database"}, "ground_state": {"method": "r²SCAN", "program": "our DFT code", "energy_above_hull_meV_per_atom": 93, "magnetic_order": "none"}, "run_times": {"this_property": ["Our DFT code, r²SCAN single point with Bader charges (12 atoms, 360 k-points): 24 s on 16 vCPUs (Intel Xeon)."]}}